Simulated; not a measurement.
{"series": "Guests put into the same voids of amorphous Ni₅₀Zr₅₀, in which only the guest changes", "guest": "Bi", "host": "amorphous Ni₅₀Zr₅₀", "what": "One extra Bi atom, put in turn into each cell's roomiest void and the roomiest that lies 4.5 Å or more from that, and the lowest way that was found out of the place in which it comes to rest. That can be the site of a host atom, which it has pushed away. These are single hops, often uphill or with neighbours moving too, and not a path across the film.", "method": "Plane-wave PAW DFT in our DFT code, in neutral cells at the host's own lattice, with a Gaussian smearing of 0.1 eV and no vibrational terms. r²SCAN relaxed the atoms to about 0.025 eV/Å, and ran climbing-image elastic bands to 0.06, at the one k-point (¼, ¼, ¼) and without the program's default test that a top has only one unstable direction. Its energies are single points with a search for lower electronic states, on a shifted 2×2×2 mesh, with a smooth cutoff centred on 510 eV, and are extrapolated to no smearing. PBEsol and RPBE have the same structures, scaled to the host's volume in that functional, with no relaxation or search of their own, so a very low barrier can come out negative. They start from r²SCAN's state, or for a foreign guest from V to Ni afresh, with a moment on it.", "search": "The learned potential PET-MAD-S 1.6 let the guest fall, up to six times, to any lower state that it found within 2 Å or behind a barrier under 0.3 eV. It then pulled it in up to 16 directions until it rested in a well 2 Å or more away, and relaxed up to six of those paths. r²SCAN ran up to four of the lowest. From r²SCAN's start, another learned potential then made bands to up to 32 points around the guest, and r²SCAN ran up to three of the lowest. Where r²SCAN met a lower start, both searches proposed again from there, for up to six rounds in all. r²SCAN's lowest band from the last start that moves the guest 1.8 Å or more is given, with any that ends in a well preferred.", "definitions": "The solution energy is the cell's with the guest, less the host's and that of an atom of the guest's element. Where the host relaxed to a lower state once the guest was taken out, that state is the reference (host_settled_by_eV). The barrier is the path's top over its start, and the top over the element is the sum of those two. Any settling of the glass along the path counts in its top and end. An element's reference is its crystal, relaxed in each functional: rhombohedral Bi. A rate is (kT/h) exp(−barrier/kT), with that prefactor assumed, for a guest that is already at the start. It ignores the hop back, and so is no rate of diffusion. Neighbours lie within 0.45 Å of the sum of the two covalent radii. Charges and volumes are Bader's, and are null where the program warned of unstable basins at or beside the guest, and for Be, whose charges proved erratic. Moments are Hirshfeld's, and in a host that is otherwise no magnet a small one on the cell alone may be an artefact. atoms_near lists those within 3.6 Å of the guest, by their x, y and z from it in Å. band is at the one k-point, and gives each image's distance of the guest from its start in Å, and its energy in eV. Of the other bands, an unfinished one was usually stopped as too high, so its top is no saddle, and one to no well ends under 0.05 eV below its top. band's_warnings are the program's own codes. estimated_change_at_a_relaxed_volume_eV comes from the pressures and the bulk modulus, and isn't included in any value.", "lab_check": "This missed its check. In 16 scored cases in glasses of metals alone, the main method's mean barrier was on average 48% from the measured activation energy of diffusion (Hahn et al., 1987; Dörner and Mehrer, 1991; Sharma et al., 1994; Faupel et al., 2003; Rigoni et al., 2024), and too low in all, where our mark was 20%. So these single hops' barriers and rates shouldn't be taken for those of long-range diffusion. Changes between guests in one glass were off by a mean of 0.18 eV, or 65% of their measured size, and 8 of the 8 over 0.3 eV had the right sign. Ag's mean barrier in CuZr was 32% over a doubtful measurement that we had set aside beforehand. No solution energy was checked.", "known_errors": "Sites differ, so in nitrides and carbides a case's mean solution energy has a standard error of about 0.24 eV (34% of its typical size), and its mean barrier one of 0.23 eV (18%). In other hosts those are 0.16 eV (26%) and 0.18 eV (16%). A missed path leaves a barrier too high, and a missed site leaves a solution energy too high and usually its barrier too low. A settling of the glass that no run exposed counts as binding, and leaves a solution energy too low. The later rounds of the search lowered the first round's top by over 0.1 eV in 161 of 791 voids. In 5% of hops the motion across the top is chiefly the host's, so the barrier of the guest's own step may differ. In 15 cases, a search twice as hard from another seed moved 90 solution energies by a mean of 0.24 eV (31% of their mean size): 22 down and 14 up by over 0.1 eV, and at worst by 2.0. It moved 88 barriers by a mean of 0.29 eV (22% of their mean size): 22 down and 24 up by over 0.1 eV, and at worst by 2.5. It moved those 15 cases' mean barriers by a mean of 0.16 eV (12% of their mean size). Going from the one k-point to the mesh moved 1309 barriers of voids and vacancies by a mean of 0.05 eV (5% of their mean size), and a 3×3×3 mesh then moved 16 voids' barriers by a mean of 0.02 eV (1% of their mean size). VASP's r²SCAN, on the same structures, differed from 23 barriers by a mean of 0.005 eV (0.5% of their mean size). The test of a top's order left 13 voids' barriers unchanged, 12 of them in metallic glasses. Three more, in trial cells of nitrides, gave no comparison, as the repeat found a lower start. No larger cell was tried.", "the_host": {"cells": "3 periodic cells with no surface, chosen from four or five for a low energy and no strong Bragg peak, though so small a cell can be partly ordered or demixed. Learned potentials quenched them from the melt (NEP89, under 1 GPa, at about 1, 20 and 30 K/ps). The learned PET-MAD-S 1.6 annealed each briefly and kept whichever of 380 or more local disturbances, swaps of unlike atoms among them, lowered it, and r²SCAN relaxed it to about zero stress. Such a glass can still settle further, and a deposited film can be more porous, less pure or crystalline.", "atoms_in_a_cell": {"Ni": 50, "Zr": 50}, "in_r²SCAN_without_spin": {"density_g_cm3": 7.52, "one_cell's_rough_bulk_modulus_GPa": 140, "states_at_the_Fermi_level_per_eV_and_atom": 0.84, "mean_Bader_charges_e": {"Ni": -1.28, "Zr": 1.28}}}, "over_the_voids": {"solution_energy_eV": {"count": 6, "mean": {"r²SCAN": 0.25, "PBEsol": 0.25, "RPBE": 0.48}, "r²SCAN's_range": [-0.14, 0.88], "r²SCAN's_standard_error": 0.15, "methods'_agreement_beyond_0.05_eV": {"on_each_member's_sign": {"agree": 4, "disagree": 0, "too_close_to_tell": 2}, "on_each_pair's_order": {"agree": 14, "disagree": 0, "too_close_to_tell": 1}}}, "barrier_eV": {"count": 6, "mean": {"r²SCAN": 1.22, "PBEsol": 1.28, "RPBE": 1.15}, "r²SCAN's_range": [0.8], "r²SCAN's_standard_error": 0.2, "methods'_agreement_beyond_0.05_eV": {"on_each_member's_sign": {"agree": 6, "disagree": 0}, "on_each_pair's_order": {"agree": 14, "disagree": 0, "too_close_to_tell": 1}}}, "top_over_the_element_eV": {"count": 6, "mean": {"r²SCAN": 1.47, "PBEsol": 1.54, "RPBE": 1.63}, "r²SCAN's_range": [0.83], "r²SCAN's_standard_error": 0.2, "methods'_agreement_beyond_0.05_eV": {"on_each_member's_sign": {"agree": 6, "disagree": 0}, "on_each_pair's_order": {"agree": 14, "disagree": 0, "too_close_to_tell": 1}}}}, "voids": [{"cell": 1, "solution_energy_eV": {"r²SCAN": 0.01, "PBEsol": 0.05, "RPBE": 0.22}, "barrier_eV": {"r²SCAN": 1.51, "PBEsol": 1.5, "RPBE": 1.43}, "top_over_the_element_eV": {"r²SCAN": 1.53, "PBEsol": 1.55, "RPBE": 1.65}, "end_over_start_eV": {"r²SCAN": 1.05, "PBEsol": 1.1, "RPBE": 1.03}, "log10_of_the_hop's_rate_per_s": {"100 °C": {"r²SCAN": -7.5, "PBEsol": -7.4, "RPBE": -6.5, "spread": 1.0}, "400 °C": {"r²SCAN": 1.8, "PBEsol": 1.9, "RPBE": 2.4, "spread": 0.6}}, "in_r²SCAN": {"start's_distance_from_the_void_Å": 1.1, "at_the_start": {"neighbours": {"Ni": {"count": 5, "shortest_Å": 2.6, "mean_Å": 2.71}, "Zr": {"count": 8, "shortest_Å": 2.92, "mean_Å": 3.26}}, "charge_e": -0.5, "volume_Å³": 24.3, "moment_μB": 0.0, "atoms_near": "Ni -0.17 -2.56 -0.39; Ni 2.38 0.36 -1.13; Ni -1.53 1.58 -1.56; Ni -2.72 0.36 0.21; Ni -0.10 0.23 2.83; Zr 2.31 0.52 1.71; Zr -1.93 -1.30 -1.88; Zr -1.46 2.18 1.67; Zr 0.16 -2.51 2.13; Zr 0.52 3.20 -0.84; Zr 1.71 -1.93 -2.21; Zr 0.48 0.86 -3.25; Ni -2.78 -2.06 0.50"}, "host_atoms_displaced_over_1_Å_at_the_start": {"Ni": 2, "Zr": 1}, "rise_in_the_cell's_pressure_on_insertion_GPa": 2.17, "estimated_change_at_a_relaxed_volume_eV": {"solution_energy": -0.17, "barrier": -0.11}, "at_the_top": {"neighbours": {"Ni": {"count": 4, "shortest_Å": 2.6, "mean_Å": 2.65}, "Zr": {"count": 8, "shortest_Å": 2.83, "mean_Å": 3.22}}, "charge_e": null, "moment_μB": 0.0}, "moving_most_across_the_top": "Ni, 4.6 Å from the guest", "at_the_end": {"neighbours": {"Ni": {"count": 4, "shortest_Å": 2.84, "mean_Å": 2.95}, "Zr": {"count": 7, "shortest_Å": 2.96, "mean_Å": 3.1}}, "charge_e": -0.86, "volume_Å³": 28.1, "moment_μB": 0.0}, "jump_Å": 2.45, "neighbours_left_behind": 7, "other_atoms_that_moved_over_1_Å": ["Ni 2.7", "Zr 1.5", "Ni 1.2", "Zr 1.2", "Ni 1.1"], "band": [[0.0, 0.0], [0.2, 0.22], [0.5, 0.51], [0.7, 0.95], [1.3, 1.34], [1.6, 1.47], [1.9, 1.48], [2.1, 1.4], [2.3, 1.38], [2.4, 1.14], [2.5, 1.08]], "other_bands'_tops_eV": ["1.48", "1.66 (unfinished)", "1.66 (unfinished)"], "moved_with_spin": false, "rise_in_the_cell's_pressure_from_start_to_top_GPa": 0.61}}, {"cell": 1, "solution_energy_eV": {"r²SCAN": 0.43, "PBEsol": 0.43, "RPBE": 0.67}, "barrier_eV": {"r²SCAN": 0.8, "PBEsol": 0.83, "RPBE": 0.7}, "top_over_the_element_eV": {"r²SCAN": 1.23, "PBEsol": 1.27, "RPBE": 1.37}, "end_over_start_eV": {"r²SCAN": -0.23, "PBEsol": -0.16, "RPBE": -0.19}, "log10_of_the_hop's_rate_per_s": {"100 °C": {"r²SCAN": 2.1, "PBEsol": 1.7, "RPBE": 3.5, "spread": 1.8}, "400 °C": {"r²SCAN": 7.2, "PBEsol": 6.9, "RPBE": 7.9, "spread": 1.0}}, "in_r²SCAN": {"start's_distance_from_the_void_Å": 1.4, "at_the_start": {"neighbours": {"Ni": {"count": 2, "shortest_Å": 2.59, "mean_Å": 2.62}, "Zr": {"count": 9, "shortest_Å": 2.88, "mean_Å": 3.18}}, "charge_e": -1.16, "volume_Å³": 29.0, "moment_μB": 0.0, "atoms_near": "Ni 0.53 1.43 2.10; Ni 0.62 2.57 -0.14; Zr 2.46 -1.48 0.30; Zr -2.43 -1.05 -1.31; Zr -1.87 2.40 0.51; Zr -0.89 -2.92 0.59; Zr 1.04 -0.60 -2.89; Zr -2.40 -0.21 2.07; Zr -1.13 1.91 -2.43; Ni 0.63 -2.85 -1.65; Zr 0.32 -1.16 3.28; Zr 2.97 1.78 -0.72"}, "host_atoms_displaced_over_1_Å_at_the_start": {"Ni": 5, "Zr": 2}, "rise_in_the_cell's_pressure_on_insertion_GPa": 2.5, "estimated_change_at_a_relaxed_volume_eV": {"solution_energy": -0.23, "barrier": -0.08}, "at_the_top": {"neighbours": {"Ni": {"count": 2, "shortest_Å": 2.63, "mean_Å": 2.64}, "Zr": {"count": 8, "shortest_Å": 2.88, "mean_Å": 3.17}}, "charge_e": -1.14, "volume_Å³": 29.9, "moment_μB": 0.0, "atoms_near": "Ni 0.60 2.28 -1.16; Ni 0.06 0.54 -2.59; Zr -0.06 -1.91 2.15; Zr 1.91 -1.77 -1.33; Zr -2.07 1.81 -1.18; Zr -2.91 -0.63 0.82; Zr -0.95 1.19 2.76; Zr 2.88 0.45 1.28; Zr -1.99 -1.27 -2.65; Zr -1.17 -3.30 -0.64"}, "moving_most_across_the_top": "the guest", "at_the_end": {"neighbours": {"Ni": {"count": 4, "shortest_Å": 2.57, "mean_Å": 2.67}, "Zr": {"count": 8, "shortest_Å": 2.95, "mean_Å": 3.14}}, "charge_e": -0.95, "volume_Å³": 26.6, "moment_μB": 0.0}, "jump_Å": 2.3, "neighbours_left_behind": 4, "other_atoms_that_moved_over_1_Å": ["Ni 2.8", "Ni 2.6"], "band": [[0.0, 0.0], [0.2, 0.18], [0.5, 0.62], [0.8, 0.49], [1.1, 0.29], [1.2, 0.47], [1.5], [1.9, 0.4], [2.2, -0.12], [2.3, -0.3], [2.3, -0.34]], "other_bands'_tops_eV": ["0.92", "1.51", "1.99", "3.71 (unfinished)"], "moved_with_spin": false, "rise_in_the_cell's_pressure_from_start_to_top_GPa": 0.42}}, {"cell": 2, "took_the_site_of_a_host_atom": "Ni", "solution_energy_eV": {"r²SCAN": 0.12, "PBEsol": 0.1, "RPBE": 0.32}, "barrier_eV": {"r²SCAN": 1.19, "PBEsol": 1.28, "RPBE": 1.07}, "top_over_the_element_eV": {"r²SCAN": 1.31, "PBEsol": 1.38, "RPBE": 1.39}, "end_over_start_eV": {"r²SCAN": 0.93, "PBEsol": 1.11, "RPBE": 0.88}, "log10_of_the_hop's_rate_per_s": {"100 °C": {"r²SCAN": -3.2, "PBEsol": -4.4, "RPBE": -1.6, "spread": 2.8}, "400 °C": {"r²SCAN": 4.3, "PBEsol": 3.6, "RPBE": 5.1, "spread": 1.5}}, "in_r²SCAN": {"start's_distance_from_the_void_Å": 1.6, "at_the_start": {"neighbours": {"Ni": {"count": 3, "shortest_Å": 2.56, "mean_Å": 2.69}, "Zr": {"count": 8, "shortest_Å": 2.9, "mean_Å": 3.11}}, "charge_e": -0.82, "volume_Å³": 25.7, "moment_μB": 0.0, "atoms_near": "Ni 2.13 -0.96 1.03; Ni 1.32 1.72 -1.70; Ni 0.27 2.64 0.79; Zr -2.49 0.06 1.49; Zr -1.40 2.18 -1.33; Zr 2.44 -0.61 -1.49; Zr 0.31 -2.99 0.22; Zr -2.50 -1.06 -1.62; Ni 0.43 -1.59 2.72; Zr 0.17 1.20 2.96; Zr -0.09 -0.09 -3.34; Zr 2.87 1.72 0.72; Ni -0.21 -2.56 -2.40"}, "host_atoms_displaced_over_1_Å_at_the_start": {"Ni": 1}, "rise_in_the_cell's_pressure_on_insertion_GPa": 2.15, "estimated_change_at_a_relaxed_volume_eV": {"solution_energy": -0.17, "barrier": -0.07}, "at_the_top": {"neighbours": {"Ni": {"count": 4, "shortest_Å": 2.48, "mean_Å": 2.71}, "Zr": {"count": 7, "shortest_Å": 2.87, "mean_Å": 3.13}}, "charge_e": -0.89, "volume_Å³": 26.2, "moment_μB": 0.0, "atoms_near": "Ni -0.78 -2.34 0.28; Ni 2.54 0.90 -0.02; Ni 1.85 -0.62 1.94; Zr -2.43 1.52 -0.01; Zr 1.77 -2.01 -1.06; Zr 0.55 2.10 1.91; Ni -2.19 -0.40 1.86; Zr 0.71 2.52 -1.55; Zr -1.18 -0.11 -2.89; Zr -3.13 -1.62 -0.33; Zr -0.26 -0.54 3.51"}, "moving_most_across_the_top": "Ni, 2.5 Å from the guest", "at_the_end": {"neighbours": {"Ni": {"count": 4, "shortest_Å": 2.56, "mean_Å": 2.71}, "Zr": {"count": 8, "shortest_Å": 2.87, "mean_Å": 3.14}}, "charge_e": -0.87, "volume_Å³": 26.1, "moment_μB": 0.0}, "jump_Å": 2.32, "neighbours_left_behind": 5, "other_atoms_that_moved_over_1_Å": ["Zr 1.5", "Ni 1.4", "Zr 1.3", "Ni 1.3", "Ni 1.2", "Ni 1.1"], "band": [[0.0, 0.0], [0.5, 0.34], [0.9, 0.49], [1.0, 0.61], [1.0, 0.53], [1.1, 0.42], [1.3, 0.65], [1.4, 0.87], [1.6, 0.87], [1.9, 1.11], [2.3, 0.83]], "other_bands'_tops_eV": ["1.79", "1.85", "2.37 (unfinished)", "2.80 (unfinished)", "3.00 (unfinished)"], "proposed_paths_that_gave_no_band": 1, "moved_with_spin": false, "rise_in_the_cell's_pressure_from_start_to_top_GPa": 0.43}}, {"cell": 2, "solution_energy_eV": {"r²SCAN": 0.88, "PBEsol": 0.9, "RPBE": 1.05}, "barrier_eV": {"r²SCAN": 0.81, "PBEsol": 0.96, "RPBE": 0.8}, "top_over_the_element_eV": {"r²SCAN": 1.7, "PBEsol": 1.86, "RPBE": 1.85}, "end_over_start_eV": {"r²SCAN": 0.52, "PBEsol": 0.66, "RPBE": 0.55}, "log10_of_the_hop's_rate_per_s": {"100 °C": {"r²SCAN": 1.9, "PBEsol": -0.1, "RPBE": 2.1, "spread": 2.2}, "400 °C": {"r²SCAN": 7.1, "PBEsol": 6.0, "RPBE": 7.2, "spread": 1.2}}, "in_r²SCAN": {"start's_distance_from_the_void_Å": 0.9, "at_the_start": {"neighbours": {"Ni": {"count": 4, "shortest_Å": 2.57, "mean_Å": 2.76}, "Zr": {"count": 8, "shortest_Å": 2.84, "mean_Å": 3.1}}, "charge_e": -0.95, "volume_Å³": 25.9, "moment_μB": 0.0, "atoms_near": "Ni -2.30 -1.12 0.25; Ni -1.50 -0.29 -2.22; Ni 0.94 -0.46 2.59; Zr 0.18 2.48 -1.36; Zr 2.56 -1.28 0.34; Ni 2.53 1.35 -0.77; Zr -1.82 0.66 2.31; Zr -0.12 -2.44 -1.78; Zr -0.52 -2.40 1.77; Zr 1.49 2.13 1.76; Zr 1.70 0.08 -2.86; Zr -3.02 1.52 -0.97"}, "host_atoms_displaced_over_1_Å_at_the_start": {"Ni": 2, "Zr": 1}, "rise_in_the_cell's_pressure_on_insertion_GPa": 2.41, "estimated_change_at_a_relaxed_volume_eV": {"solution_energy": -0.21, "barrier": -0.1}, "at_the_top": {"neighbours": {"Ni": {"count": 3, "shortest_Å": 2.61, "mean_Å": 2.71}, "Zr": {"count": 7, "shortest_Å": 2.82, "mean_Å": 3.07}}, "charge_e": -0.95, "volume_Å³": 27.8, "moment_μB": 0.0, "atoms_near": "Ni 0.22 0.07 2.60; Ni 1.23 2.20 -0.69; Zr -1.45 2.22 -0.97; Zr 1.85 -1.62 1.38; Ni -2.89 -0.25 -0.10; Zr -1.09 -1.86 -2.01; Zr -1.44 -2.17 1.61; Zr 0.77 0.71 -2.96; Zr -2.41 0.96 2.11; Zr 0.85 2.69 1.81; Ni -2.39 0.22 -2.47"}, "moving_most_across_the_top": "the guest", "at_the_end": {"neighbours": {"Ni": {"count": 2, "shortest_Å": 2.6, "mean_Å": 2.62}, "Zr": {"count": 8, "shortest_Å": 2.84, "mean_Å": 3.15}}, "charge_e": -0.97, "volume_Å³": 28.7, "moment_μB": 0.0}, "jump_Å": 2.41, "neighbours_left_behind": 7, "other_atoms_that_moved_over_1_Å": ["Zr 1.6", "Ni 1.4", "Ni 1.4", "Zr 1.4", "Ni 1.3", "Ni 1.2"], "band": [[0.0, 0.0], [0.2, 0.21], [0.2, 0.52], [0.4, 0.51], [0.6, 0.62], [0.7, 0.77], [0.9, 0.82], [1.6, 0.74], [2.1, 0.8], [2.4], [2.4, 0.5]], "other_bands'_tops_eV": ["0.85", "1.09", "1.28", "1.23 (unfinished)", "1.31 (unfinished)"], "moved_with_spin": false, "rise_in_the_cell's_pressure_from_start_to_top_GPa": 0.5}}, {"cell": 3, "took_the_site_of_a_host_atom": "Ni", "solution_energy_eV": {"r²SCAN": 0.22, "PBEsol": 0.26, "RPBE": 0.56}, "barrier_eV": {"PBEsol": 2.07, "RPBE": 1.95}, "top_over_the_element_eV": {"PBEsol": 2.33, "RPBE": 2.51}, "end_over_start_eV": {"PBEsol": 0.85, "RPBE": 0.78}, "log10_of_the_hop's_rate_per_s": {"100 °C": {"r²SCAN": -14.6, "PBEsol": -15.1, "RPBE": -13.5, "spread": 1.6}, "400 °C": {"r²SCAN": -2.1, "PBEsol": -2.4, "RPBE": -1.5, "spread": 0.9}}, "in_r²SCAN": {"start's_distance_from_the_void_Å": 1.4, "at_the_start": {"neighbours": {"Ni": {"count": 3, "shortest_Å": 2.73, "mean_Å": 2.82}, "Zr": {"count": 9, "shortest_Å": 2.93, "mean_Å": 3.14}}, "charge_e": -1.09, "volume_Å³": 27.9, "moment_μB": 0.0, "atoms_near": "Ni 0.83 1.15 -2.33; Ni -0.94 -2.44 -0.98; Zr 0.95 -2.56 1.06; Ni -1.73 1.99 1.32; Zr 1.15 2.42 1.29; Zr -1.64 2.17 -1.30; Zr -2.84 -0.99 0.61; Zr -0.94 0.20 2.95; Zr -1.77 -0.65 -2.52; Zr 1.30 -1.71 -2.31; Zr 3.06 0.52 -0.93"}, "host_atoms_displaced_over_1_Å_at_the_start": {"Ni": 3}, "rise_in_the_cell's_pressure_on_insertion_GPa": 2.57, "estimated_change_at_a_relaxed_volume_eV": {"solution_energy": -0.24, "barrier": -0.08}, "at_the_top": {"neighbours": {"Ni": {"count": 4, "shortest_Å": 2.58, "mean_Å": 2.78}, "Zr": {"count": 8, "shortest_Å": 2.88, "mean_Å": 3.18}}, "charge_e": -0.81, "volume_Å³": 26.9, "moment_μB": 0.0}, "moving_most_across_the_top": "the guest", "at_the_end": {"neighbours": {"Ni": {"count": 3, "shortest_Å": 2.65, "mean_Å": 2.8}, "Zr": {"count": 8, "shortest_Å": 2.88, "mean_Å": 3.07}}, "charge_e": -1.16, "volume_Å³": 27.9, "moment_μB": 0.0}, "jump_Å": 2.33, "neighbours_left_behind": 5, "other_atoms_that_moved_over_1_Å": ["Zr 1.5", "Ni 1.4", "Zr 1.4", "Ni 1.4", "Zr 1.3", "Ni 1.2", "Zr 1.1", "Ni 1.1", "Ni 1.0"], "band": [[0.0, 0.0], [0.1, 0.42], [0.1, 0.48], [0.2, 0.74], [0.7, 1.66], [1.6, 2.1], [2.0, 1.99], [2.3, 1.82], [2.2, 1.71], [2.2, 1.16], [2.3, 1.17]], "band's_warnings": ["neb_end_point"], "other_bands'_tops_eV": ["2.16", "1.63 (to no well)", "2.73 (unfinished)"], "moved_with_spin": false, "rise_in_the_cell's_pressure_from_start_to_top_GPa": 0.4}}, {"cell": 3, "took_the_site_of_a_host_atom": "Zr", "solution_energy_eV": {"r²SCAN": -0.14, "PBEsol": -0.23, "RPBE": 0.05}, "barrier_eV": {"r²SCAN": 0.97, "PBEsol": 1.05, "RPBE": 0.98}, "top_over_the_element_eV": {"r²SCAN": 0.83, "PBEsol": 0.82, "RPBE": 1.03}, "end_over_start_eV": {"r²SCAN": 0.87, "PBEsol": 0.97, "RPBE": 0.92}, "log10_of_the_hop's_rate_per_s": {"100 °C": {"r²SCAN": -0.3, "PBEsol": -1.3, "RPBE": -0.3, "spread": 1.0}, "400 °C": {"r²SCAN": 5.9, "PBEsol": 5.3, "RPBE": 5.8, "spread": 0.6}}, "in_r²SCAN": {"start's_distance_from_the_void_Å": 1.8, "at_the_start": {"neighbours": {"Ni": {"count": 5, "shortest_Å": 2.68, "mean_Å": 2.95}, "Zr": {"count": 8, "shortest_Å": 3.04, "mean_Å": 3.14}}, "charge_e": -0.79, "volume_Å³": 26.2, "moment_μB": 0.0, "atoms_near": "Ni -0.45 2.61 0.44; Ni 1.26 1.35 2.13; Ni -2.63 -0.53 -1.29; Zr -1.54 -2.46 0.91; Zr -1.16 1.52 -2.39; Zr 3.00 -0.55 0.38; Zr 0.49 -1.04 2.86; Zr 1.83 0.43 -2.45; Ni 1.14 -2.80 0.76; Ni 1.64 -2.23 -1.53; Zr -2.92 1.17 0.60; Zr -0.59 -1.71 -2.70; Zr 2.33 2.43 -0.02; Ni -2.11 -0.25 2.63"}, "host_atoms_displaced_over_1_Å_at_the_start": {"Ni": 2, "Zr": 3}, "rise_in_the_cell's_pressure_on_insertion_GPa": 2.31, "estimated_change_at_a_relaxed_volume_eV": {"solution_energy": -0.19, "barrier": -0.12}, "at_the_top": {"neighbours": {"Ni": {"count": 2, "shortest_Å": 2.68, "mean_Å": 2.82}, "Zr": {"count": 8, "shortest_Å": 3.0, "mean_Å": 3.12}}, "charge_e": -1.06, "volume_Å³": 28.8, "moment_μB": 0.0, "atoms_near": "Ni 1.60 -0.66 2.05; Ni -2.24 1.56 -1.14; Zr -1.19 -0.43 -2.72; Zr 2.91 0.94 -0.17; Zr 0.46 2.39 -1.87; Zr -0.93 -0.20 2.94; Zr 1.05 1.97 2.18; Zr -2.98 -0.91 0.39; Ni -2.37 1.48 1.50; Zr -0.68 -3.13 -0.17; Zr 1.77 -1.31 -2.41"}, "moving_most_across_the_top": "Zr, 3.2 Å from the guest", "at_the_end": {"neighbours": {"Ni": {"count": 3, "shortest_Å": 2.72, "mean_Å": 2.84}, "Zr": {"count": 9, "shortest_Å": 2.98, "mean_Å": 3.16}}, "charge_e": -1.06, "volume_Å³": 28.1, "moment_μB": 0.0}, "jump_Å": 2.07, "neighbours_left_behind": 6, "other_atoms_that_moved_over_1_Å": ["Ni 2.6", "Zr 1.9", "Ni 1.6", "Ni 1.1", "Zr 1.1", "Ni 1.1"], "band": [[0.0, 0.0], [0.1, 0.13], [0.1, 0.31], [0.3, 0.56], [0.7, 0.88], [1.1, 0.88], [1.2, 0.85], [1.3, 0.93], [1.4, 0.89], [1.8, 0.99], [2.1, 0.91]], "other_bands'_tops_eV": ["2.57 (unfinished)", "2.65 (unfinished)"], "moved_with_spin": false, "rise_in_the_cell's_pressure_from_start_to_top_GPa": 0.61}}], "run_times": ["a search for paths on the learned potential PET-MAD-S 1.6 (101 atoms): 3,502 s on 16 vCPUs (AMD EPYC).", "r²SCAN relaxations and elastic bands in our DFT code, for a guest in a void, 15 runs (101 atoms): 36 to 201 s each on one H100.", "searches for saddles and their ends with a learned potential, and not DFT, 8 runs (101 atoms): 71 to 157 s each on one shared H100.", "searches for lower electronic states, and single points in r²SCAN, PBEsol and RPBE, in our DFT code, 6 runs (101 atoms): 113 to 151 s each on one H100.", "a search for paths on the learned potential PET-MAD-S 1.6, 2 runs (101 atoms): 1,878 to 1,970 s each on 4 vCPUs (AMD EPYC).", "r²SCAN relaxation of an element's crystal in our DFT code (2 atoms): 18 s on 8 vCPUs (AMD EPYC).", "PBEsol relaxation of an element's crystal in our DFT code (2 atoms): 12 s on 8 vCPUs (AMD EPYC).", "RPBE relaxation of an element's crystal in our DFT code (2 atoms): 13 s on 8 vCPUs (AMD EPYC).", "searches for lower electronic states, and single points in r²SCAN, PBEsol and RPBE, in our DFT code, 3 runs (100 atoms): 38 to 57 s each on one H200."]}